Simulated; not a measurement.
{"formula": "Ba2Al2O5", "space_group": "Imma", "property": "point defect", "of": {"defect": "C on O's site", "site_is_one_of": [["O", "4c", 0.25, 0.25, 0.25], ["O", "8g", 0.25, 0.0063, 0.25], ["O", "8h", 0, 0.1399, 0.9576]]}, "method": {"name": "r²SCAN supercell at one k-point, searched from several starting structures in PBEsol, corrected for its size, and set against HSE06's band edges", "program": "VASP 6.6.1, with our DFT code for the band edges and the permittivity, and pydefect 0.10.1 for the correction", "known_error": "Twenty-four acceptors' levels were 0.26 eV from measured ones on average, and mostly too deep; formation energies were 0.5 eV off for Schottky and Frenkel pairs, nearly all in halides, and a like calculation of neutral oxygen vacancies was 0.8 eV off."}, "notes": ["Charges from +2 to −2 were calculated, in a supercell of 90 atoms whose images lie 11.7 Å apart. There, at one mean-value k-point, away from Γ, VASP relaxed 15 defect structures with PBEsol, and then, with r²SCAN, the best at each charge that the defect held. A relaxation stops, often at its first step in the second functional, once it is predicted to gain under 4 meV more in the first or 8 meV in the second, and that gain is counted. One that runs out of steps may have up to 50 meV left. The size correction (after Kumagai and Oba) uses a static permittivity of 20 to 25 by axis.", "Each charge's spin was chosen at a k-point that splits degenerate levels, and in PBEsol unless another came close there, so a higher one may be the true one. Only the nearest neighbours are listed, so longer bonds may be left out.", "The remaining notes are on the crystal's structure and ground state.", "The gap in r²SCAN is typically 20 to 30% too narrow, by our tests."], "caution": "Some of these results are doubtful; see the notes after them.", "structure": {"cell": {"a": 5.687, "b": 14.811, "c": 5.812}, "sites": [["Ba", "8h", 0, 0.1184, 0.5072], ["Al", "4a", 0, 0, 0], ["Al", "4e", 0, 0.25, 0.0748], ["O", "4c", 0.25, 0.25, 0.25], ["O", "8g", 0.25, 0.0063, 0.25], ["O", "8h", 0, 0.1399, 0.9576]], "relaxed_in": "r²SCAN", "starting_structure": "a guess, made by putting other elements into a known structure and scaling its cell"}, "values": {"stable_charges": null, "transition_levels": null, "formation_energy_with_fermi_level_at_valence_band_top_eV": null, "formation_energy_with_fermi_level_in_mid_gap_eV": null}, "ground_state": {"method": "r²SCAN", "program": "our DFT code", "energy_above_hull_meV_per_atom": 141, "magnetic_order": "none"}, "notes_on_the_results": {"notes": ["The band edges are HSE06's, by our DFT code, 4.2 eV apart. Aligned by the mean electrostatic potential, HSE06's valence-band top lies 0.81 eV below r²SCAN's, and its conduction-band bottom 0.21 eV above r²SCAN's, whose gap is 3.14 eV with the supercell's settings. Unless it is said below, a deep level stays put while those edges move, so its depth changes by that edge's shift.", "The defect's levels aren't settled, since at a charge of 0 a run didn't finish or didn't settle, and at a charge of +2 the whole cell rearranged. Started from the same rearrangement, the perfect supercell falls by 1.33 eV in PBEsol, so at the search's rough settings the crystal itself isn't stable.", "The study goes on without counting those runs of the defect, so none of the numbers below is settled. As the Fermi level rises through the gap, the defect's charge goes from +1 to 0, then −1. (+1/0) lies 0.94 eV above the valence-band top and 3.23 eV below the conduction-band bottom. (0/−1) lies 2.66 eV above the valence-band top and 1.50 eV below the conduction-band bottom.", "At a charge of −1, with one unpaired electron and 67% of the atoms' spin on one C, it has 2 Al at 1.85 Å, where O had 2 Al at 1.75 Å. At a charge of 0, with two unpaired electrons and 68% of the atoms' spin on one C, it has 2 Al at 1.90 Å, where O had 2 Al at 1.75 Å. At a charge of +1, with one unpaired electron and 73% of the atoms' spin on one C, it has 2 Al at 1.92 Å, where O had 2 Al at 1.75 Å.", "Formation energy, not settled: 3.86 eV with the Fermi level in mid-gap (2.92 eV at the valence-band top and 2.36 eV at the conduction-band bottom), under the conditions of growth that favour the defect most, with chemical potentials, counted from the elements at 0 K, of −0.14 eV for C and −5.54 eV for O, in equilibrium with solid Ba₃Al₄O₉ (structure by analogy), solid Ba₄Al₂O₇ from the Materials Project, solid BaC₆ from the Materials Project and solid Ba₃AlO₄ from the Materials Project. These energies put the crystal 141 meV per atom above its competing phases of other formulas, so it is taken as level with them, which narrows the chemical potentials' range or fixes them.", "At a charge of −1 the defect can capture a hole from the valence-band top, which frees 2.66 eV. Its luminescence isn't settled, since its levels aren't, so these numbers are only for information. The atoms then move, by 1.7 amu^½ Å in mass-weighted distance, and give 0.78 eV to phonons, so the emission peaks at 1.88 eV. Of that relaxation, 0.43 eV is the correction for the cell's size, mostly for the ions' polarisation beyond it. The motion and its forces are only those within the cell. By the forces that set off that motion, the phonons' mean energy is 71 meV, and so the Huang–Rhys factor is 11. That makes the band 0.55 eV wide at half its height in the cold, and 0.59 eV at 300 K. The two states' parabolas cross 1.1 eV up, which is the classical barrier to capture without light. Any error in HSE06's gap passes into these energies.", "At a charge of +2 and 0 at least one starting structure didn't settle, or rearranged the whole cell, and is left out. It didn't settle on every site, so a lower one may have been missed. Not every starting structure settled in the search for a distortion that traps a hole at a charge of −2, so a lower state at a charge of −1 may have been missed.", "These further numbers aren't settled. Another state at a charge of +2 isn't counted, since the whole cell rearranged. If it is counted, then by r²SCAN's own states, at +2, +1, 0, −1 and −2, (+2/−1) lies 1.35 eV below the conduction-band bottom. A rearranged cell's energy may include the 1.33 eV that the perfect supercell gains too. The formation energy in mid-gap is then 2.24 eV, under the conditions of growth that favour the defect most.", "The remaining notes are on the crystal's structure and ground state.", "The crystal's relaxation began in space group Ima2 with 18 atoms in the primitive cell, and ended within 0.03 Å of the higher symmetry of space group Imma."]}, "run_times": {"this_property": ["Our DFT code, r²SCAN single point (18 atoms, 36 k-points): 5 s on 4 vCPUs (AMD EPYC).", "Our DFT code, HSE06 single point with band energies (18 atoms, 32 k-points, bands at 1 k-point): 53 s on 16 vCPUs (AMD EPYC).", "Our DFT code, r²SCAN single point with band energies (18 atoms, 75 k-points, bands at 4 k-points): 8 s on 4 vCPUs (AMD EPYC).", "Our DFT code, r²SCAN DFPT Γ-point phonons, permittivity and Born charges with their ground state (18 atoms, 36 k-points, further k-points of its own for the field's response): 25 s on 16 vCPUs (AMD EPYC).", "pydefect, finite-size charge corrections, 16 runs: 2 s each on 4 vCPUs, summing to 32 s.", "Its runs, timed or not, include those on the perfect crystal, and any on an element, but not those behind its hull of competing phases."]}}